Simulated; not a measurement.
{"formula": "Ti4IrSb2", "space_group": "I4/mcm", "property": "electric field gradients and quadrupole couplings", "method": {"name": "r²SCAN", "program": "dft", "known_error": "These runs use the DFT code's usual PAW data, as the ground state did."}, "notes": ["The gradients are for atoms at rest. Vzz is the tensor's principal value of largest size. A coupling is the size of eQVzz/h, for the isotope's tabulated quadrupole moment Q (Stone, IAEA, INDC(NDS)-0833, 2021).", "Spin–orbit coupling is left out, which can move the gradients at and beside Ir and Sb. In our tests it moved some heavy elements' by next to nothing, and Bi's in Bi₂Se₃ by over half.", "The gradients are those of the magnetic state, whose order, uneven filling of the orbitals or slight distortion can give a site a gradient or an asymmetry that the structure's symmetry forbids. Where it makes a site's atoms differ, the largest is given. An NQR line leaves out the hyperfine field of that order, which would split it."], "caution": "Some of these results are doubtful; see the notes after them.", "structure": {"cell": {"a": 10.391, "c": 5.089}, "sites": [["Ti", "16k", 0.0833, 0.2067, 0], ["Ir", "4a", 0, 0, 0.25], ["Sb", "8h", 0.1458, 0.6458, 0]], "relaxed_in": "r²SCAN", "starting_structure": "a calculated one, made by putting other elements into a structure from the Materials Project or the Crystallography Open Database and relaxing it with the learned potential PET-OMat"}, "values": {"sites": {"Ti": {"Vzz_1e21_V_per_m2": 2.69, "asymmetry": 0.5, "isotope": "49Ti", "quadrupole_coupling_size_MHz": 16.1, "highest_NQR_line_MHz": 3.36}, "Ir": {"Vzz_1e21_V_per_m2": -15.9, "asymmetry": 0.0, "Vzz_axis": "along c (towards a neighbouring Ir)", "isotope": "191Ir", "quadrupole_coupling_size_MHz": 314, "highest_NQR_line_MHz": 157}, "Sb": {"Vzz_1e21_V_per_m2": 10.4, "asymmetry": 0.33, "isotope": "121Sb", "quadrupole_coupling_size_MHz": 136, "highest_NQR_line_MHz": 40.1}}}, "ground_state": {"method": "r²SCAN", "program": "dft", "energy_above_hull_meV_per_atom": 55, "magnetic_order": "antiferromagnetic"}, "notes_on_the_results": {"notes": ["By Löwdin's projections in the DFT code, Ir's d orbitals hold 7.90 electrons, and dxy + dx²−y² − (dxz + dyz)/2 − dz² is +0.06, with z along the axis of Vzz. These counts move charge from anions to cations, so they compare only between sites with like neighbours, and to about 0.03 electron. A positive imbalance makes Vzz more positive, but uneven p orbitals, which aren't counted, often outweigh it.", "The gradient at Ir is less sure than the known error says.", "At Ti and Sb, a coarser mesh of k-points may change the gradient by up to a quarter, or by 0.04 × 10²¹ V/m² where it is small.", "The remaining notes are on the crystal's structure and ground state.", "DFT often gives a metal weak moments that the real one lacks, so this one's may not be real."]}, "run_times": {"this_property": ["r²SCAN single point with electric field gradients (28 atoms, 180 k-points, spin-polarised): 2.0 min on 16 vCPUs (Intel Xeon).", "r²SCAN single point with electric field gradients on a coarser k-mesh as a check (28 atoms, 90 k-points, spin-polarised): 4.5 min on 4 vCPUs (Intel Xeon).", "r²SCAN single point (28 atoms, 160 k-points, spin-polarised): 2.6 min on 16 vCPUs (Intel Xeon).", "Together these used 91 vCPU-minutes."]}}